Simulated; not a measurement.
{"step": "cyclo[C(CH2CH2)CH(O)CHCHCHCH]* + O* → cyclo[C(CH2CH)CH(O)CHCHCHCH]* + OH*", "face": "Ru(10-11)", "about": "Part of a network of reactions for the thermal atomic layer deposition of Ru on itself. The slab was cut from the crystal at rev-vdW-DF2's lattice (a = 2.711, c = 4.276 Å), and is 6.5 Å thick, with its lowest 50% of atoms held. In rev-vdW-DF2 its surface energy is 10% above that of the lowest face that was tried, (0001). In rev-vdW-DF2's tests of this slab with Cl, CO and an adatom, a finer k-mesh than the energies' moved an energy of adsorption by up to 0.02 eV (1.0%), a wider cell (where the site was the same) by 0.008 eV (0.4%), and more held layers by 0.09 eV (4.8%), where the percentages are of those energies' mean size.", "method": "Plane-wave PAW DFT in our DFT code. rev-vdW-DF2 made the structures and vibrations, from starts that learned potentials proposed, and r²SCAN+rVV10, optB88-vdW and RPBE are single points on those structures. optB88-vdW is close kin to rev-vdW-DF2, so their agreement shows little, and RPBE has no dispersion, so it binds large fragments too weakly. A star marks what is adsorbed. Each fragment is alone in its cell on a clean face, where a film that grows is crowded and rough. Energies are electronic, with no zero-point energy unless they say so. The slab is Ru96, with its lowest 48 atoms held, in a cell of 1.59 nm² by 22.5 Å, with a dipole correction. Its k-mesh is 2×2 shifted for structures and 2×2 shifted for energies, which are extrapolated from a Gaussian smearing of 0.2 eV. Each energy had a search for lower electronic states. rev-vdW-DF2's also tested for a magnet, and the other methods have spin only where it found one. Wavenumbers are with the slab held still, so by the reduced mass the stretch of a bond to one of its atoms is too low, by up to about half where that atom is much the lighter. Reactants and products are each at their lowest found, and apart, from runs that aren't among those timed here. Atoms count as bonded within 1.22 times the sum of their covalent radii plus 0.1 Å, and hollows of different stacking aren't told apart.", "search": "The learned potential PET-MAD began 18 scans and 40 guesses with the bonds half made, and refined the lowest, which it also tried at 24 other places. Another learned potential climbed from 32 copies of the lowest tops. DFT tried 2 of the lowest paths, and a lower one may exist. Moves between sites and conformers are taken to be faster than the step. One calculator jumped between all these structures, which is the likely cause of any warning on its trajectory's energy.", "known_errors": ["Against 15 barriers of small molecules on Ru, Rh, Ir and NiAl, derived from measurements (three are those of functionals that match molecular beams, one of them RPBE), the mean absolute error was 0.41 eV (46% of the mean size) in rev-vdW-DF2, 0.50 (55%) in r²SCAN+rVV10, 0.35 (39%) in optB88-vdW and 0.16 (18%) in RPBE. On average rev-vdW-DF2 put the 7 from the gas 0.56 eV (77%) too low, the 5 splittings on the surface 0.29 eV (31%) too low and the 3 recombinations 0.28 eV (22%) too high. In rev-vdW-DF2, 29 differences between them of over 0.2 eV (0.87 on average) were 58% off, and 86% had the right sign. So rev-vdW-DF2 missed our pass mark (0.2 eV and 25%, with differences under 50% off and 85% right in sign). RPBE met it. Trends between faces are barely tested. No measured case had a halogen, a precursor or a large ligand, or was on Mo or a silicide.", "A random 162 steps were searched again on PET-MAD alone, about three times as hard and from another seed. In rev-vdW-DF2 its top was over 0.1 eV lower (about 14% of a typical barrier) in 24, and that much higher in 11. Only 10 of the lower ones were converged saddles that lead to the products, and those were at most 0.5 eV lower.", "As a test of the program alone, VASP made r²SCAN+rVV10 single points on the same structures for 1099 steps of smaller fragments without spin. Its barriers differed from our DFT code's by a mean 0.004 eV (0.6% of their mean size), and by at most 0.03."], "outcome": "The top is a saddle that was converged on DFT's forces, with a negative curvature along its mode. DFT relaxations from its two sides gave the structures before and after it. Those could stop at 0.05 eV/Å, so either may be a shelf and no true minimum.", "top_above_the_reactants_eV": {"rev-vdW-DF2": 1.26, "r²SCAN+rVV10": 1.34, "optB88-vdW": 1.31, "RPBE": 1.3, "range": "0.08 eV, 6% of their mean size (0.08 eV without RPBE)"}, "reaction_energy_eV": {"rev-vdW-DF2": 0.23, "r²SCAN+rVV10": 0.2, "optB88-vdW": 0.24, "RPBE": 0.32, "range": "0.12 eV, 48% of their mean size (0.04 eV without RPBE)", "signs": "agree"}, "rates": {"about": "By transition-state theory, at kT/h over the highest in free energy of the top and the two sides, with no tunnelling, diffusion or count of equivalent paths. Where two fragments meet, a constant is per site, and is to be multiplied by both coverages. The adsorbate's atoms vibrate harmonically on a rigid slab, with imaginary modes and those under 50 cm⁻¹ raised to that, which understates the entropy of what is loosely bound.", "°C": [200, 300, 400], "forward": {"rev-vdW-DF2_zero_point_change_to_the_top_eV": -0.12, "rev-vdW-DF2_prefactor_over_the_top_at_300_°C_per_s": "8.4e+12", "log10_rate_constant_per_s": {"rev-vdW-DF2": [0.7, 2.9, 4.4], "r²SCAN+rVV10": [-0.2, 2.2, 3.8], "optB88-vdW": [0.2, 2.5, 4.1], "RPBE": [0.3, 2.6, 4.2], "range": [0.9, 0.7, 0.6], "range_without_RPBE": [0.9, 0.7, 0.6]}}, "backward": {"rev-vdW-DF2_zero_point_change_to_the_top_eV": -0.1, "rev-vdW-DF2_prefactor_over_the_top_at_300_°C_per_s": "5.0e+12", "log10_rate_constant_per_s": {"rev-vdW-DF2": [2.8, 4.5, 5.7], "r²SCAN+rVV10": [1.6, 3.6, 4.9], "optB88-vdW": [2.4, 4.2, 5.5], "RPBE": [3.3, 5.0, 6.1], "range": [1.7, 1.4, 1.2], "range_without_RPBE": [1.2, 0.9, 0.8]}}}, "in_rev-vdW-DF2": {"apart": {"cyclo[C(CH2CH2)CH(O)CHCHCHCH]*": "C to 2 Ru (×2); H to 1 Ru; C to 1 Ru (×4); O to 2 Ru", "O*": "O to 3 Ru", "cyclo[C(CH2CH)CH(O)CHCHCHCH]*": "C to 2 Ru; C to 1 Ru (×5); O to 2 Ru", "OH*": "O to 3 Ru"}, "along_the_path": {"before": {"eV_against_the_top_on_the_structures_mesh": -1.07, "parting_C1–H3_Å": 1.12, "forming_H3–O19_Å": 2.25, "bonded": "C to 2 Ru; C to 1 Ru (×5); O to 2 Ru; O to 3 Ru"}, "top": {"eV_against_the_top_on_the_structures_mesh": 0.0, "parting_C1–H3_Å": 1.58, "forming_H3–O19_Å": 1.31, "bonded": "C to 2 Ru; H to 1 Ru; C to 1 Ru (×5); O to 2 Ru; O to 3 Ru"}, "after": {"eV_against_the_top_on_the_structures_mesh": -0.86, "parting_C1–H3_Å": 3.18, "forming_H3–O19_Å": 0.97, "bonded": "C to 2 Ru; C to 1 Ru (×4); O to 2 Ru; O to 3 Ru"}}, "at_the_top": {"bonds_to_the_slab_Å": {"C1–Ru(s)": [2.12, 2.13], "H3–Ru(s)": [1.82], "C7–Ru(s)": [2.17], "C8–Ru(s)": [2.4], "C10–Ru(s)": [2.14], "C12–Ru(s)": [2.49], "C14–Ru(s)": [2.15], "O18–Ru(s)": [2.06, 2.11], "O19–Ru(s)": [2.1, 2.1, 2.14]}, "own_bonds_Å": {"C1–C4": 1.54, "C4–C7": 1.53, "C7–C8": 1.45, "C8–C10": 1.45, "C10–C12": 1.43, "C12–C14": 1.45, "C7–C16": 1.52, "C14–C16": 1.52, "C16–O18": 1.46}, "bader_charge_e": -1.79, "bader_charges_e": {"C1": -0.41, "C4": 0.05, "C7": -0.11, "C8": -0.14, "C10": -0.12, "C12": -0.12, "C14": -0.13, "C16": 0.46, "O18": -0.95, "O19": -0.91}, "work_function_eV": {"clean": 5.2, "with_it": 4.53}, "d_band_centre_of_the_bonded_atoms_when_clean_eV": -1.37, "largest_move_of_a_slab_atom_Å": 0.17, "wavenumbers_cm-1": "1561i 91 109 172 259 269 278 292 306 333 365 390 416 455 467 476 495 504 560 575 607 714 735 774 791 811 832 865 896 917 931 958 965 994 1062 1081 1111 1123 1186 1230 1235 1246 1266 1305 1338 1374 1384 1391 1496 2809 2846 2883 2886 2913 2974 3017 3071", "structure_Å": "C1 0.00 0.00 1.75; H2 -0.78 0.43 2.41; H3 0.58 1.47 1.80; C4 0.88 -1.04 2.46; H5 0.67 -1.04 3.55; H6 1.95 -0.78 2.34; C7 0.68 -2.47 1.93; C8 1.82 -3.36 1.95; H9 2.80 -2.91 2.23; C10 1.69 -4.80 2.13; H11 2.50 -5.35 2.61; C12 0.39 -5.37 2.03; H13 0.26 -6.41 2.35; C14 -0.79 -4.54 1.90; H15 -1.71 -5.00 2.29; C16 -0.67 -3.07 2.27; H17 -0.87 -2.94 3.36; O18 -1.73 -2.31 1.62; O19 0.89 2.68 1.39; Ru(s) 0.70 1.04 0.03; Ru(s) -1.04 -0.95 0.15; Ru(s) 1.00 -2.68 -0.20; Ru(s) 1.87 -5.23 0.04; Ru(s) -0.79 -4.79 -0.23; Ru(s) -2.82 -3.11 0.07; Ru(s) -0.14 3.51 -0.23; Ru(s) 2.44 3.15 0.05"}}, "notes": ["Whatever has over nine atoms other than H is in a wider cell than the rest. Each energy is taken against its own cell's clean slab."], "run_times": ["a search for a fragment's poses with the learned potential PET-MAD (114 atoms): 1,120 s on 16 vCPUs (Intel Xeon).", "a search for a step's saddles with the learned potential PET-MAD (115 atoms): 2,186 s on 16 vCPUs (AMD EPYC).", "rev-vdW-DF2 search for a saddle and its ends in our DFT code, with the learned potential PET-MAD choosing the steps (115 atoms): 1,047 s on 16 vCPUs (AMD EPYC).", "rev-vdW-DF2 relaxation of a slab in our DFT code (96 atoms): 107 s on 16 vCPUs (Intel Xeon).", "rev-vdW-DF2 single point on a slab in our DFT code, with a search for lower electronic states, 3 runs (96 to 115 atoms): 80 to 923 s each on 16 vCPUs (AMD EPYC, Intel Xeon).", "r²SCAN+rVV10 single point on a slab in our DFT code, with a search for lower electronic states, 2 runs (96 to 115 atoms): 357 to 505 s each on 16 vCPUs (Intel Xeon).", "optB88-vdW single point on a slab in our DFT code, with a search for lower electronic states, 2 runs (96 to 115 atoms): 49 to 70 s each on 16 vCPUs (AMD EPYC).", "RPBE single point on a slab in our DFT code, with a search for lower electronic states, 2 runs (96 to 115 atoms): 49 to 166 s each on 16 vCPUs (AMD EPYC, Intel Xeon).", "searches for saddles and their ends with a learned potential, and not DFT (115 atoms): 19 s on one shared H100.", "rev-vdW-DF2 force constants of an adsorbate by finite differences in our DFT code, 4 runs (115 atoms): 661 to 1,323 s each on 16 vCPUs (AMD EPYC, Intel Xeon)."]}